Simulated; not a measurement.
{"formula": "Ni14RhPt", "space_group": "Amm2", "property": "magnetic ground state among collinear orders", "method": {"name": "r²SCAN", "program": "dft", "known_error": "On metals of V to Ni other than oxides and halides in our tests, it told rightly whether a magnet has a net moment or is an antiferromagnet in 82 of 96, made strong magnets' net moments 14% too large on average, and gave moments to 13 of 22 that have no magnetic order. Its competing phases and elements may have used any of our builds. Put on one zero, their energies agreed within 0.13 meV per atom in nine of ten, but about one magnetic run in fifty ended in another state."}, "notes": ["The moments are spins alone, and a site's is that within a sphere whose radius is about 0.4 of its atom's shortest bond.", "A label such as Ni1 counts that element's sites, in the structure's order.", "The values with spin–orbit coupling rest on a further run, with no atom moved and the spins started along c. All the others leave it out.", "Moments that are too large can reverse the polarisation's sign, as they do in iron.", "In our tests r²SCAN made most magnetic metals' net moments too large, a few by over half. A weak moment can be several times too large, and even a large one may not be real."], "caution": "Some of these results are doubtful; see the notes after them.", "structure": {"cell": {"a": 8.174, "b": 5.077, "c": 8.647}, "sites": [["Ni", "2a", 0, 0, -0.0004], ["Ni", "2a", 0, 0, 0.5], ["Ni", "4c", 0.244, 0, 0.1656], ["Ni", "4c", 0.2452, 0, 0.6666], ["Ni", "4d", 0, 0.2497, 0.7496], ["Ni", "4e", 0.5, 0.2494, 0.5864], ["Ni", "8f", 0.2419, 0.2484, 0.9194], ["Rh", "2b", 0.5, 0, 0.8378], ["Pt", "2b", 0.5, 0, 0.3374]], "relaxed_in": "r²SCAN", "starting_structure": "a calculated one from the Alexandria database"}, "values": {"magnetic_order": "ferromagnetic", "kind_of_order_is_decided_in_this_method": true, "net_moment_μB_per_formula_unit": 11.46, "magnetisation_T": 0.74, "site_moments_μB": {"Ni1": 0.8, "Ni2": 0.78, "Ni3": 0.9, "Ni4": 0.89, "Ni5": 0.8, "Ni6": 0.74, "Ni7": 0.82, "Rh": 0.67, "Pt": 0.32}, "spin_polarisation_at_fermi_level_percent": -69, "with_spin_orbit": {"sizes_of_spin_moments_μB": {"Ni": {"from": 0.7, "to": 0.91}, "Rh": 0.61, "Pt": 0.28}, "net_spin_moment_μB_per_formula_unit": 11.47}, "without_it_on_the_same_k_points": {"sizes_of_spin_moments_μB": {"Ni": {"from": 0.71, "to": 0.92}, "Rh": 0.61, "Pt": 0.29}, "net_spin_moment_μB_per_formula_unit": 11.55}, "list_of_orders": [{"order": "parallel spins", "energy_meV_per_magnetic_atom": 0}, {"order": "spins opposed in none of the Ni1–Ni7 pairs at 2.44 Å, none of the Ni1–Ni3 pairs at 2.46 Å, all of the Ni5–Ni7 pairs at 2.46 Å and none of the Ni3–Ni5 pairs at 2.47 Å (0.2 μB on Rh and 0.1 μB on Pt)", "energy_meV_per_magnetic_atom": 54}, {"order": "spins opposed in half of the Ni1–Ni7 pairs at 2.44 Å, half of the Ni1–Ni3 pairs at 2.46 Å, half of the Ni5–Ni7 pairs at 2.46 Å and half of the Ni3–Ni5 pairs at 2.47 Å (0.3 μB on Rh and 0.1 μB on Pt)", "energy_meV_per_magnetic_atom": 62}]}, "ground_state": {"method": "r²SCAN", "program": "dft", "energy_above_hull_meV_per_atom": 37}, "notes_on_the_results": {"notes": ["By their coarse meshes of k-points, the list's energies can be several meV off.", "The polarisation is averaged over about 0.1 eV, and is negative since it favours the minority spin.", "This is the lowest state found from 54 collinear starts. The list's distances and energies, per Ni or Rh atom, are from rougher runs with fewer k-points, on the structure relaxed from parallel spins. With the two compared states relaxed and with the full k-points, the best other state lies 53 meV per Ni or Rh atom higher. The list leaves out further states, from +68 up."]}}